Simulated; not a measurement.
{"formula": "Cs(NH3)NH2", "space_group": "Pnma", "property": "Seebeck coefficient against doping and temperature", "of": {"carriers": "holes"}, "method": {"name": "Boltzmann equation at a constant relaxation time, on HSE06's bands with spin–orbit coupling, as our own script fitted them to its levels and r²SCAN's", "program": "The DFT code and BoltzTraP2 26.3.1", "known_error": "In our only tests with gaps over 1 eV in r²SCAN, on three oxides and TiCoSb, whose gaps reach 2.2 eV, it fell short of all 14 measured coefficients, typically by a third. Our checks add no k-points between the lines that a note describes, so a value can occasionally be off by several times what they show, above all where many bands cross near an edge, as in a supercell."}, "notes": ["Each mass is that of one parabolic band with as many holes and the same conductivity or Seebeck coefficient.", "The values without an axis are for grains of all orientations side by side.", "While one sign of carrier conducts, the coefficient depends on how the relaxation time changes with energy, and not on its length. The second set of values has scattering in proportion to the density of states, which in doped crystals missed measurements by more, nearly always falling short, and sometimes had the wrong sign.", "Doping only moves the Fermi level in the static crystal's bands, which is crude at 10²¹ per cm³. Phonon drag and polarons are left out, and whether the crystal can be so doped or so heated isn't calculated.", "The remaining notes are on the crystal's structure and ground state.", "The gap in r²SCAN is typically 20 to 30% too narrow, by our tests."], "caution": "Some of these results are doubtful; see the notes after them.", "values": {"net_doping_per_cm3": [1e+18, 1e+19, 1e+20, 1e+21], "seebeck_coefficient_microvolt_per_K": {"300 K": [781, 583, 384, 179], "600 K": [805, 607, 408, 203], "900 K": [815, 617, 418, 214]}, "seebeck_coefficient_with_scattering_by_density_of_states_microvolt_per_K": {"300 K": [801, 603, 404, 202], "600 K": [821, 623, 424, 218], "900 K": [823, 625, 426, 220]}, "seebeck_coefficient_by_axis_microvolt_per_K": {"a": {"300 K": [756, 558, 359, 156], "600 K": [797, 599, 400, 199], "900 K": [818, 619, 421, 220]}, "b": {"300 K": [791, 592, 393, 186], "600 K": [809, 611, 412, 206], "900 K": [817, 618, 419, 215]}, "c": {"300 K": [752, 554, 355, 156], "600 K": [790, 592, 393, 191], "900 K": [806, 608, 409, 207]}}, "conductivity_over_relaxation_time_1e18_per_ohm_m_s": {"300 K": [0.0041, 0.041, 0.41, 4.2], "600 K": [0.004, 0.04, 0.4, 3.9], "900 K": [0.0034, 0.034, 0.34, 3.3]}, "conductivity_over_relaxation_time_by_axis_1e18_per_ohm_m_s": {"a": {"300 K": [0.00096, 0.0096, 0.096, 0.9], "600 K": [0.0008, 0.008, 0.08, 0.76], "900 K": [0.00068, 0.0068, 0.068, 0.65]}, "b": {"300 K": [0.0091, 0.091, 0.92, 9.8], "600 K": [0.0093, 0.093, 0.93, 9.2], "900 K": [0.008, 0.08, 0.8, 7.7]}, "c": {"300 K": [0.0022, 0.022, 0.22, 2.1], "600 K": [0.0018, 0.018, 0.18, 1.7], "900 K": [0.0015, 0.015, 0.15, 1.4]}}, "fermi_level_below_the_valence_band_top_eV": {"300 K": [-0.18, -0.12, -0.06, 0.01], "600 K": [-0.39, -0.28, -0.16, -0.02], "900 K": [-0.62, -0.44, -0.26, -0.07]}, "conductivity_mass_in_electron_masses": {"300 K": [6.9, 6.9, 6.8, 6.6], "600 K": [7.1, 7.1, 7.1, 7.2], "900 K": [8.3, 8.3, 8.3, 8.7]}, "seebeck_mass_in_electron_masses": {"300 K": [9.3, 9.3, 9.2, 8.0], "600 K": [5.6, 5.6, 5.5, 4.9], "900 K": [4.0, 4.0, 4.0, 3.6]}, "highest_power_factor_over_relaxation_time_1e10_W_per_m_K2_s": {"300 K": 14, "600 K": 16, "900 K": 15}, "doping_at_that_power_factor_per_cm3": {"300 K": 1e+21, "600 K": 1e+21, "900 K": 1e+21}, "seebeck_coefficient_at_that_power_factor_microvolt_per_K": {"300 K": 182, "600 K": 203, "900 K": 214}, "gap_of_these_bands_eV": 3.62}, "structure": {"cell": {"a": 7.015, "b": 5.636, "c": 9.813}, "sites": [["Cs", "4c", 0.2047, 0.25, 0.0541], ["N", "4c", 0.1217, 0.25, 0.3695], ["N", "4c", 0.387, 0.25, 0.7231], ["H", "4c", 0.1164, 0.25, 0.4738], ["H", "4c", 0.2426, 0.25, 0.7121], ["H", "4c", 0.2658, 0.25, 0.3522], ["H", "8d", 0.0882, 0.6009, 0.282]], "relaxed_in": "r²SCAN", "starting_structure": "a calculated one from the Materials Project"}, "ground_state": {"method": "r²SCAN", "program": "dft", "energy_above_hull_meV_per_atom": 15, "magnetic_order": "none"}, "notes_on_the_results": {"notes": ["The holes are so heavy that they may hop rather than move in bands, which the calculation assumes.", "The bands are r²SCAN's, corrected by a fit to HSE06's own levels at 39 k-points. Near the edges the fit misses a point that is left out of it by about 1 meV, on average.", "The bands have a gap of 3.62 eV, against a gap of 2.81 eV in r²SCAN with spin–orbit coupling.", "Within 0.3 eV of their top, the valence bands have maxima at Γ (one valley), at the zone-boundary point k = (0.5, 0, 0.5) (one valley, 0.02 eV lower), at Γ (one valley, 0.27 eV lower) and at the zone-boundary point k = (0, 0, 0.5) (one valley, 0.28 eV lower). Here k is in the reciprocal axes of the conventional cell. Valleys with a barrier of under 15 meV between them count as one. Where two bands cross, the interpolation can make the crossing look like a valley.", "The sums count the calculated bands' states within 1.2 eV of the band edges, with BoltzTraP2's limit on the Fermi function's argument (fd._FD_XMAX) set to 60. For the second set, our script finds the mean squared velocity at each energy in bins of 0.005 meV, on up to eight randomly shifted k-meshes.", "BoltzTraP2 interpolated the bands from 289 k-points that symmetry leaves distinct, and misses further points near the edges by about 1 meV. The crystal's lattice planes lie up to 9.8 Å apart, so each k-point near a band edge was put on a line of 12 across the zone, at right angles to those planes. As a check, the sums were repeated with lines of half as many, and with a Fourier series that is smoother from one line to the next, each time with other random shifts. That changes the given tables of Seebeck coefficients and conductivities by 4% or less, with a coefficient's size taken as at least 86 μV/K and at most 500.", "The highest power factor is sought among the dopings of 10¹⁷ to 10²¹ per cm³ that give the coefficient the carriers' own sign, and leave the Fermi level within 0.5 eV of the gap. At 600 and 900 K it is still rising at one of those limits.", "The remaining notes are on the crystal's structure and ground state.", "The crystal lies 15 meV per atom above another structure of this formula, one from the Materials Project in space group Pnma too but with its atoms arranged differently."]}, "run_times": {"this_property": ["r²SCAN+SOC single point with band energies, 4 runs (32 atoms, 24 k-points): from 5 s (bands at 6 k-points) to 52 s (bands at 80 k-points) on 16 vCPUs, summing to 1.8 min.", "Gaussian-process model of a hybrid's correction to the bands, 3 runs: 1 s each on 4 vCPUs (Intel Xeon), summing to 3 s.", "HSE06+SOC single point with band energies, 2 runs (32 atoms, 12 k-points, light settings): 2.2 min (bands at 15 k-points) and 3.4 min (bands at 18 k-points) on 16 vCPUs (Intel Xeon).", "r²SCAN+SOC single point with band energies, 2 runs (32 atoms, 24 k-points, bands at 94 k-points): 63 to 78 s each on 16 vCPUs (Intel Xeon).", "BoltzTraP2, band interpolation and Boltzmann transport, 3 runs (32 atoms, 6 bands): from 8 s to 8 s (both of those: 289 irreducible k-points) on 4 vCPUs (Intel Xeon), summing to 24 s.", "BoltzTraP2, band interpolation and search for valleys (32 atoms, 6 bands, 107 irreducible k-points): 2 s on 4 vCPUs (Intel Xeon).", "Together these used 2.6 vCPU-hours."]}}